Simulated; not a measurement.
{"formula": "Mg2CdZnSe4", "space_group": "I-42m", "property": "point defect", "of": {"defect": "Li on Cd's site"}, "method": {"name": "HSE06 supercell at one k-point, with the atoms held where r²SCAN+rVV10 left them after a search in PBEsol, and corrected for its size", "program": "VASP 6.6.1, with our DFT code for the band gap and the permittivities, and pydefect 0.10.1 for the correction", "known_error": "Only two deep acceptors' levels were checked, which were 0.06 and 0.13 eV deeper than measured; it binds localised holes less deeply than our study in r²SCAN, by up to 2 eV in the widest gaps."}, "notes": ["Charges from +1 to −1 were calculated, in a supercell of 48 atoms whose images lie 11.0 Å apart. There, at one mean-value k-point, away from Γ, VASP relaxed ten defect structures with PBEsol, and then, with r²SCAN+rVV10, the best at each charge that the defect held. A relaxation stops, often at its first step in the second functional, once it is predicted to gain under 4 meV more in the first or 8 meV in the second, and that gain is counted. One that runs out of steps may have up to 50 meV left. The size correction (after Kumagai and Oba) uses a static permittivity of 7.9 to 8.1 by axis.", "This Li has no valence electron left to give once the defect's charge is −1, so at +1 the further holes are on the host's atoms. Only the nearest neighbours are listed, so longer bonds may be left out.", "The remaining notes are on the crystal's structure and ground state.", "The gap in r²SCAN+rVV10 is typically 20 to 30% too narrow, by our tests."], "caution": "Some of these results are doubtful; see the notes after them.", "values": {"host_band_gap_eV": 2.71, "stable_charges": null, "transition_levels": [{"charges": "+1/-1", "above_valence_band_eV": null, "below_conduction_band_eV": null}]}, "structure": {"cell": {"a": 5.918, "c": 11.706}, "sites": [["Mg", "4d", 0, 0.5, 0.25], ["Cd", "2a", 0, 0, 0], ["Zn", "2b", 0, 0, 0.5], ["Se", "8i", 0.2359, 0.2359, 0.3755]], "relaxed_in": "r²SCAN+rVV10", "starting_structure": "a calculated one from the Alexandria database"}, "ground_state": {"method": "r²SCAN+rVV10", "program": "our DFT code", "energy_above_hull_meV_per_atom": 20, "magnetic_order": "none"}, "notes_on_the_results": {"notes": ["VASP then ran HSE06 on three of the defect's structures and on the perfect cell, with the atoms held. Those are the states that were stable in r²SCAN or might become so, and the hybrid hasn't tested any other charge. The valence-band top is the perfect cell's highest level, moved by r²SCAN's step from its k-point to the true top, and the gap of 2.7 eV is HSE06's by our DFT code.", "As the Fermi level rises through the gap, the defect's charge seems to go from +1 to −1. (+1/−1) isn't settled: at a charge of 0, the study in r²SCAN, with self-interaction taken out, traps its hole, and the hybrid binds it less than that study does, and by under 0.6 eV if at all, on a structure from that study. Whatever that state's energy, the charges +1 and −1 cross 0.26 eV above the valence-band top and 2.46 eV below the conduction-band bottom, so the acceptor level is at least that deep. The charge of +1 may not be stable at all, since the state at a charge of 0 may lie lower.", "Counting from the valence-band top, the study from r²SCAN+rVV10's energies, in the same gap, has (0/−1) at 0.62 eV. That study's energy at a charge of 0 isn't plain r²SCAN's, whose self-interaction tends to spread a carrier. The trapped hole's energy is taken from its orbital, as calculated in the same structure without that carrier.", "At a charge of −1, it has 4 Se at 2.56 Å, where Cd had 4 Se at 2.65 Å. At a charge of +1, it has 4 Se at 2.41 to 2.56 Å, where Cd had 4 Se at 2.65 Å, and lies 0.5 Å off the site, and 2 Se atoms have moved 0.9 to 1.0 Å off their sites, and two Se have formed a bond of 2.42 Å.", "With self-interaction taken out, the study in r²SCAN traps a hole 0.62 eV from the valence-band top, at a charge of 0. Methods can differ by half an eV or more on such a carrier, even on one structure.", "These further numbers aren't settled. A state at a charge of 0 isn't counted, since a carrier is bound less than in r²SCAN with its self-interaction taken out. If it is counted, then by HSE06's own states, at +1, 0 and −1, the metastable (0/−1) lies 0.24 eV above the valence-band top.", "No starting structure put a second hole into the first one's distortion, so a state with two may lie lower than any here, which would deepen its level or add one.", "HSE06 often makes so wide a gap too narrow, by a few tenths of an eV or, in the widest, by over 2 eV, so levels may lie further from one edge or both than is given, and one just inside the true gap may be missed."]}, "run_times": {"this_property": ["Our DFT code, r²SCAN single point, 2 runs (8 atoms): 6 s (75 k-points) and 11 s (200 k-points) on 4 vCPUs.", "Our DFT code, r²SCAN single point with band energies, 3 runs (8 atoms): from 5 s (75 k-points, bands at 3 k-points) to 17 s (75 k-points, bands at 49 k-points) on 4 vCPUs, summing to 30 s.", "Our DFT code, HSE06 single point (8 atoms, 75 k-points): 55 s on 16 vCPUs (AMD EPYC).", "Our DFT code, r²SCAN DFPT Γ-point phonons, permittivity and Born charges with their ground state (8 atoms, 75 k-points, further k-points of its own for the field's response): 23 s on 16 vCPUs (AMD EPYC).", "pydefect, finite-size charge corrections, 17 runs: 2 to 4 s each on 4 vCPUs (AMD EPYC), summing to 44 s.", "Its runs, timed or not, include those on the perfect crystal, and the semilocal search for the defect's structures."]}}